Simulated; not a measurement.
{"formula": "K2Cu(C2O4)2·4H2O", "space_group": "P2_1/c", "property": "magnetic ground state among collinear orders", "method": {"name": "r²SCAN+rVV10", "program": "dft", "known_error": "On insulators without a U in our tests, it told rightly whether a magnet has a net moment or is an antiferromagnet in 124 of 135, missed measured ordered moments by 0.4 μB on average, and gave an order to 9 of 22 that really have none. Its competing phases and elements may have used any of our builds. Put on one zero, their energies agreed within 0.13 meV per atom in nine of ten, but about one magnetic run in fifty ended in another state."}, "notes": ["The moments are spins alone, and a site's is that within a sphere whose radius is about 0.4 of its atom's shortest bond.", "A label such as O2 counts that element's sites, in the structure's order.", "r²SCAN binds monovalent Cu in oxides too weakly against divalent Cu and the metal, by about 0.1 eV for each Cu atom in our test against measurement. So it makes Cu₂O unstable against CuO and Cu, though the real one is stable.", "This is the lowest state found from 12 collinear starts.", "Without a U, the gap in r²SCAN+rVV10 of a compound with moments on an open d shell can be several times too narrow."], "caution": "Some of these results are doubtful; see the notes after them.", "structure": {"cell": {"a": 3.62, "b": 14.582, "c": 11.067, "beta": 105.61}, "sites": [["K", "4e", 0.2548, 0.1361, 0.5114], ["Cu", "2a", 0, 0, 0], ["H", "4e", 0.1768, 0.7125, 0.3379], ["H", "4e", 0.3562, 0.6814, 0.4723], ["H", "4e", 0.4697, 0.1289, 0.2588], ["H", "4e", 0.4733, 0.7321, 0.2007], ["C", "4e", 0.0558, 0.523, 0.7474], ["C", "4e", 0.2208, 0.0977, 0.8243], ["O", "4e", 0.139, 0.5196, 0.8625], ["O", "4e", 0.1798, 0.0319, 0.1761], ["O", "4e", 0.1913, 0.7289, 0.4242], ["O", "4e", 0.2978, 0.0926, 0.9444], ["O", "4e", 0.3562, 0.1547, 0.7663], ["O", "4e", 0.3477, 0.6722, 0.1902]], "relaxed_in": "r²SCAN+rVV10", "starting_structure": "a calculated one from the Materials Project"}, "values": {"magnetic_order": "ferromagnetic", "kind_of_order_is_decided_in_this_method": false, "net_moment_μB_per_formula_unit": 1.0, "magnetisation_T": 0.041, "site_moments_μB": {"Cu": 0.67, "O2": 0.06, "O4": 0.05}}, "ground_state": {"method": "r²SCAN+rVV10", "program": "dft", "energy_above_hull_meV_per_atom": 51}, "notes_on_the_results": {"notes": ["The lowest orders that were compared lie within 1 meV per magnetic atom of each other, so in this method the crystal would order only below about 10 K, if at all, unless other pairs of spins couple more strongly.", "The magnetic order is undecided, since the lowest states are too close to rank with confidence. One of them has opposed spins and no net moment, and the values are for another."]}}